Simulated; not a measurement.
{"formula": "C14H15ClO2", "space_group": "P2_1", "property": "orbital make-up of the electronic states", "method": {"name": "r²SCAN+rVV10, with Löwdin's projections of the states", "program": "our DFT code", "known_error": "In our tests on 61 crystals, our DFT code and VASP agreed within 0.05 eV on a centre and 1 point on a share nine times in ten, but another choice of orbitals often changes a share by 10 to 60% of itself, and typically moves a centre by 0.1 eV, or by 0.3 for an early metal's d and 0.7 for a metal's p."}, "notes": ["Our DFT code projects the states on free atoms' orbitals, made orthogonal by Löwdin's method, and our own script averages over energy, so counts and shares are approximate.", "A shell's centre is the mean energy of the middle 80% of its filled states, over all its element's atoms, and its marks are the means around their 10% and 90% points. Its count includes its share of the bonds, so a formally empty shell has one too.", "What a shell has below the lowest energy that is counted, as in the 2s bands of N, O and F, is left out, so its count can be short.", "Energies are from the valence-band top, and states are counted down to −12 eV. A shell may have gaps between its marks, so its centre is a mean and needn't be a level. Weight in a distant band can pull a mark far out, and the centre too.", "The shares of the highest filled and the lowest empty state are means over any states that are degenerate with them. Those within 0.3 eV can differ, since a flatter band nearby can outweigh that state.", "The rest of the states lies in shells that aren't named, such as most elements' outer s, or in no orbital, as between the atoms.", "The remaining notes are on the crystal's structure and ground state.", "In a crystal of molecules, the gap in r²SCAN+rVV10 was typically 35 to 45% narrower than by G₀W₀ in our tests."], "values": {"filled_shells": {"C 2p": {"electrons_per_atom": 2.8, "centre_eV": -4.52, "lower_mark_eV": -8.9, "upper_mark_eV": -1.1}, "H 1s": {"electrons_per_atom": 0.7, "centre_eV": -5.06, "lower_mark_eV": -9.5, "upper_mark_eV": -1.9}, "O 2p": {"electrons_per_atom": 4.7, "centre_eV": -3.55, "lower_mark_eV": -7.6, "upper_mark_eV": -0.4}, "Cl 3p": {"electrons_per_atom": 5.1, "centre_eV": -2.92, "lower_mark_eV": -6.2, "upper_mark_eV": -1.2}}, "shares_within_0.3_eV_of_the_valence_band_top_percent": {"C 2p": 56, "O 2p": 27, "Cl 3p": 10, "H 1s": 5, "the rest": 2}, "shares_within_0.3_eV_of_the_conduction_band_bottom_percent": {"C 2p": 60, "O 2p": 23, "H 1s": 10, "the rest": 7}, "shares_of_the_highest_filled_state_percent": {"C 2p": 71, "Cl 3p": 16, "O 2p": 9, "H 1s": 2, "the rest": 2}, "shares_of_the_lowest_empty_state_percent": {"C 2p": 58, "O 2p": 23, "H 1s": 11, "the rest": 7}}, "structure": {"cell": {"a": 6.434, "b": 6.304, "c": 14.415, "beta": 96.24}, "sites": [["C", "2a", 0.014, -0.0055, 0.1441], ["C", "2a", 0.0185, 0.8932, 0.3151], ["C", "2a", 0.0168, 0.1495, 0.6876], ["C", "2a", 0.0292, 0.5692, 0.4125], ["C", "2a", 0.0776, 0.5, 0.7725], ["C", "2a", 0.0892, 0.5734, 0.9384], ["C", "2a", 0.1329, 0.5386, 0.2524], ["C", "2a", 0.2457, 0.6368, 0.4501], ["C", "2a", 0.253, 0.9379, 0.3416], ["C", "2a", 0.2719, 0.5992, 0.7727], ["C", "2a", 0.2866, 0.661, 0.9369], ["C", "2a", 0.3611, 0.5795, 0.2939], ["C", "2a", 0.3669, 0.7324, 0.3776], ["C", "2a", 0.3773, 0.6806, 0.8542], ["H", "2a", 0.0259, 0.3953, 0.4151], ["H", "2a", 0.0187, 0.5625, 1.0032], ["H", "2a", 0.0614, 0.4544, 0.6271], ["H", "2a", 0.0819, 0.1259, 0.5407], ["H", "2a", 0.0994, 0.3691, 0.2514], ["H", "2a", 0.1064, 0.5933, 0.1802], ["H", "2a", 0.1674, 0.9255, 0.1418], ["H", "2a", 0.1789, 0.1154, 0.7144], ["H", "2a", 0.3262, 0.9851, 0.2792], ["H", "2a", 0.3406, 0.6122, 0.7075], ["H", "2a", 0.4205, 0.1221, 0.4301], ["H", "2a", 0.4395, 0.4315, 0.3162], ["H", "2a", 0.4514, 0.652, 0.2421], ["H", "2a", 0.4731, 0.2689, 0.5933], ["H", "2a", 0.5298, 0.754, 0.8545], ["O", "2a", 0.2717, 0.1035, 0.4081], ["O", "2a", 0.3135, 0.6174, 0.5326], ["Cl", "2a", 0.4297, 0.7348, 0.041]], "relaxed_in": "r²SCAN+rVV10", "starting_structure": "a measured one from the Crystallography Open Database"}, "ground_state": {"method": "r²SCAN+rVV10", "program": "our DFT code", "energy_above_hull_meV_per_atom": 166, "magnetic_order": "none"}, "run_times": {"this_property": ["Our DFT code, r²SCAN+rVV10 single point with density of states (64 atoms, 48 k-points, 324-point k-mesh for the density of states): 1.8 min on 16 vCPUs (AMD EPYC)."]}}